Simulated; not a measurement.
{"fragment": "H", "formula": "H", "covered_by": "Al(CH3)*, 6 in the cell, or 6.6 a nm²", "face": "CoAl(110)", "about": "Part of a network of reactions for the thermal atomic layer deposition of CoAl on itself. The slab was cut from the crystal at rev-vdW-DF2's lattice (a = 2.839 Å), and is 6.2 Å thick, with its lowest 50% of atoms held and Al and Co outermost. It's the face that NiAl and RhAl have lowest in rev-vdW-DF2, and its surface energy is 5% above that of CoAl's own lowest, (210), at the middle of the film's range of chemical potentials. In rev-vdW-DF2's tests of this slab with Cl, CO and an adatom, a finer k-mesh than the energies' moved an energy of adsorption by up to 0.02 eV (0.8%), a wider cell (where the site was the same) by 0.006 eV (0.3%), and more held layers by 0.04 eV (1.9%), where the percentages are of those energies' mean size. The clean slab has no moment in rev-vdW-DF2, but r²SCAN+rVV10 has a magnetic state that is 41 meV an atom lower, which isn't used.", "method": "Plane-wave PAW DFT in our DFT code. rev-vdW-DF2 made the structures and vibrations, from starts that learned potentials proposed, and r²SCAN+rVV10, optB88-vdW and RPBE are single points on those structures. optB88-vdW is close kin to rev-vdW-DF2, so their agreement shows little. RPBE has no dispersion, so it binds large fragments too weakly, to the slab and to each other. A star marks what is adsorbed. Energies are electronic, with no zero-point energy unless they say so. PET-MAD ran with D3 dispersion. The slab is Al32Co32, with its lowest 32 atoms held, in a cell of 0.91 nm² by 22.5 Å, with a dipole correction. Its k-mesh is 2×2 shifted for structures and 3×3 shifted for energies, which are extrapolated from a Gaussian smearing of 0.2 eV. Each energy had a search for lower electronic states. rev-vdW-DF2's also tested for a magnet, and the other methods have spin only where it found one. In a bond or a structure the slab's atoms are marked (s) and the layer's (l), and z is from the slab's highest atom under the layer alone. Atoms count as bonded within 1.22 times the sum of their covalent radii plus 0.1 Å, and hollows of different stacking aren't told apart. Wavenumbers are with the slab held still, so by the reduced mass the stretch of a bond to one of its atoms is too low, by up to about half where that atom is much the lighter. The layer is held still too, so the stretch of a heavy atom's bond to one of its light atoms can be several times too low. The layer's copies are spectators, and whatever the equation names is added to them. Every structure has that same count, which stay whole on the slab but are arranged anew, and its energy is taken against the layer alone, as its own search arranged it, which needn't be the lowest way. What is added can squeeze the spectators into the rest of a small cell, which can cost more than on a wide face at this coverage. Only a metal atom that is added, bare or in a complex, may bond to spectators, and not if one of its ligands is their like. Any other bond to one counts as another species, and so as another step. Whether such a layer would form, or last at a process's temperature, isn't tested here.", "the_layer_alone_in_rev-vdW-DF2": {"copies_by_their_bonds": {"Al to 2 Al and 2 Co": 6}, "contacts_of_bonding_length_between_copies": {"Al–Al": 4}}, "known_errors": ["Against 9 binding energies of H, O and small molecules on Ru, Rh and Ir, derived from measurements, the mean absolute error was 0.33 eV (29% of the mean size) in rev-vdW-DF2, 0.49 (43%) in r²SCAN+rVV10, 0.33 (29%) in optB88-vdW and 0.29 (25%) in RPBE. In rev-vdW-DF2, all of them were too strong. RPBE's error is mostly that of NH₃ and two alkanes, which it binds too weakly or not at all. In rev-vdW-DF2, 7 differences between them of over 0.2 eV (0.61 on average) were 25% off, and 100% had the right sign. So rev-vdW-DF2 missed our pass mark (0.2 eV and 25%, with differences under 50% off and 85% right in sign). Trends between faces are barely tested. No measured case had a halogen, a precursor or a large ligand, or was on Mo or a compound.", "That check is of clean faces. Among spectators only two values were checked, water's binding among O on Ru and CO's barrier to burning among O on Rh (with 0.44 of a layer, against the measured 0.5), and the mean absolute error was 0.18 eV (20% of the mean size) in rev-vdW-DF2, 0.33 (37%) in r²SCAN+rVV10, 0.18 (21%) in optB88-vdW and 0.27 (30%) in RPBE. These are too few for a pass.", "A lower arrangement may exist. A fragment that is no step's reactant has seldom had such a start.", "Of 161 random states and tops on covered faces, a search twice as long from another seed found one lower by over 0.1 eV for 29 (18%), by 1.12 eV at most, and only a higher one for 25. It found one for 1 of the 2 that had none.", "In 14 random cases with no spin in the narrower cells, VASP's r²SCAN+rVV10 gave the saddles' heights over their two ends within 0.008 eV of this program's on average (1.0% of their mean size), and 0.04 eV at worst."], "search": "The learned potential PET-MAD relaxed 72 starts, and then 32 changes to the lowest. Some were set aside, as it bonded to a spectator (25 starts); a spectator broke up (13 starts). Another learned potential relaxed the lowest again. DFT relaxed 4 of the proposed structures.", "reaction": "0.5 H2(g) → H*", "its_energy_eV": {"covered": {"rev-vdW-DF2": -0.47, "r²SCAN+rVV10": -0.61, "optB88-vdW": -0.4, "RPBE": -0.33, "range": "0.28 eV, 62% of their mean size (0.21 eV without RPBE)", "signs": "agree"}, "clean": {"rev-vdW-DF2": -0.74, "r²SCAN+rVV10": -0.85, "optB88-vdW": -0.68, "RPBE": -0.6}}, "rise_from_the_clean_face_eV": {"rev-vdW-DF2": 0.27, "r²SCAN+rVV10": 0.24, "optB88-vdW": 0.28, "RPBE": 0.27, "range": "0.04 eV, 15% of their mean size (0.04 eV without RPBE)", "signs": "agree"}, "in_rev-vdW-DF2": {"bonded": "H to 2 Co", "bonded_on_the_clean_face": "H to 2 Co", "bonds_to_the_slab_Å": {"H1–Co(s)": [1.7, 1.7]}, "bader_charge_e": -0.38, "work_function_eV": {"the_layer_alone": 4.23, "with_it": 4.17}, "wavenumbers_cm-1": "271 974 1110", "to_the_nearest_spectators_Å": ["H1–Al(l) 2.83", "H1–Al(l) 2.83", "H1–Al(l) 4.09"], "structure_Å": "H1 0.00 0.00 0.81; Co(s) -0.81 -1.15 -0.14; Co(s) 0.79 1.16 -0.14; Al(l) -1.50 -2.19 1.80; Al(l) 1.52 2.18 1.80; Al(l) 3.09 -2.49 1.79"}, "run_times": ["a search for a fragment's layers with the learned potential PET-MAD (119 atoms): 3,109 s on 16 vCPUs (AMD EPYC).", "anneals by molecular dynamics, and relaxations with a learned potential, and not DFT (94 atoms): 116 s on one shared H100.", "relaxations with a learned potential, and not DFT, 2 runs (94 to 95 atoms): 1 s each on one shared H100.", "rev-vdW-DF2 relaxation of a slab in our DFT code, 9 runs (94 to 95 atoms): 44 to 166 s each on 16 vCPUs (AMD EPYC).", "rev-vdW-DF2 single point on a slab in our DFT code, with a search for lower electronic states, 4 runs (94 to 95 atoms): 30 to 2,098 s each on 16 vCPUs (AMD EPYC, Intel Xeon).", "a search for a fragment's poses with the learned potential PET-MAD (65 atoms): 48 s on 16 vCPUs (AMD EPYC).", "a search for a fragment's poses among spectators with the learned potential PET-MAD (95 atoms): 306 s on 16 vCPUs (AMD EPYC).", "r²SCAN+rVV10 single point on a slab in our DFT code, with a search for lower electronic states, 2 runs (94 to 95 atoms): 142 s each on 16 vCPUs (Intel Xeon).", "optB88-vdW single point on a slab in our DFT code, with a search for lower electronic states, 2 runs (94 to 95 atoms): 37 to 57 s each on 16 vCPUs (Intel Xeon).", "RPBE single point on a slab in our DFT code, with a search for lower electronic states, 2 runs (94 to 95 atoms): 19 to 22 s each on 16 vCPUs (AMD EPYC, Intel Xeon).", "rev-vdW-DF2 force constants of an adsorbate by finite differences in our DFT code (95 atoms): 110 s on 16 vCPUs (Intel Xeon)."]}